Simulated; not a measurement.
{"formula": "LaPdSi2", "space_group": "Cmcm", "property": "electric field gradients and quadrupole couplings", "method": {"name": "r²SCAN", "program": "our DFT code", "known_error": "In our tests on 74 crystals, 83 quadrupole couplings of various elements lay typically 10% from the measured ones, and within 25% four times in five, though small ones can be far off."}, "notes": ["The gradients are for atoms at rest. Vzz is the tensor's principal value of largest size. A coupling is the size of eQVzz/h, for the isotope's tabulated quadrupole moment Q (Stone, IAEA, INDC(NDS)-0833, 2021). A site's number counts its element's sites in the structure's order.", "The gradient at Pd is what is left of large parts that cancel. In our repeats of gradients over 0.3 × 10²¹ V/m² that passed our other checks, our DFT code's and VASP's sizes differed by over a quarter at 3 of 36 sites of Pd and 12 of 55 of Pt."], "caution": "Some of these results are doubtful; see the notes after them.", "structure": {"cell": {"a": 4.344, "b": 17.101, "c": 4.243}, "sites": [["La", "4c", 0, 0.1055, 0.25], ["Pd", "4c", 0, 0.3199, 0.25], ["Si", "4c", 0, 0.464, 0.25], ["Si", "4c", 0, 0.7506, 0.25]], "relaxed_in": "r²SCAN", "starting_structure": "a calculated one from the Alexandria database"}, "values": {"sites": {"La": {"Vzz_1e21_V_per_m2": 3.88, "asymmetry": 0.37, "Vzz_axis": "along b", "isotope": "139La", "quadrupole_coupling_size_MHz": 19.3, "highest_NQR_line_MHz": 4.08}, "Pd": {"Vzz_1e21_V_per_m2": 2.45, "asymmetry": 0.63, "isotope": "105Pd", "quadrupole_coupling_size_MHz": 39.2, "highest_NQR_line_MHz": 11.0}, "Si1": {"Vzz_1e21_V_per_m2": 2.93, "asymmetry": 0.03}, "Si2": {"Vzz_1e21_V_per_m2": -4.15, "asymmetry": 0.31}}}, "ground_state": {"method": "r²SCAN", "program": "our DFT code", "energy_above_hull_meV_per_atom": 16, "magnetic_order": "none"}, "notes_on_the_results": {"notes": ["At Pd, Si1 and Si2, a coarser mesh of k-points may change the gradient by up to a quarter, or by 0.04 × 10²¹ V/m² where it is small."]}, "run_times": {"this_property": ["Our DFT code, r²SCAN single point with electric field gradients, 2 runs (8 atoms): 9 s (1,200 k-points) and 16 s (2,560 k-points) on 16 vCPUs (AMD EPYC)."]}}